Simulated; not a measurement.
{"formula": "AgInW2O8", "space_group": "C2/c", "property": "electric field gradients and quadrupole couplings", "method": {"name": "r²SCAN", "program": "dft", "known_error": "In our tests on 74 crystals, 83 quadrupole couplings of various elements lay typically 10% from the measured ones, and within 25% four times in five, though small ones can be far off."}, "notes": ["The gradients are for atoms at rest. Vzz is the tensor's principal value of largest size. A coupling is the size of eQVzz/h, for the isotope's tabulated quadrupole moment Q (Stone, IAEA, INDC(NDS)-0833, 2021). A site's number counts its element's sites in the structure's order.", "Spin–orbit coupling is left out, which can move the gradients at and beside In and W. In our tests it moved some heavy elements' by next to nothing, and Bi's in Bi₂Se₃ by over half.", "We haven't compared a gradient at W with measurement, so the known error doesn't cover it.", "The remaining notes are on the crystal's structure and ground state.", "r²SCAN puts Cu's and Ag's filled d levels too high, so such a compound's gap is typically 0.8 to 1.5 eV too narrow, and can close."], "caution": "Some of these results are doubtful; see the notes after them.", "values": {"sites": {"Ag": {"Vzz_1e21_V_per_m2": -3.71, "asymmetry": 0.06}, "In": {"Vzz_1e21_V_per_m2": 5.07, "asymmetry": 0.7, "Vzz_axis": "along b", "isotope": "115In", "quadrupole_coupling_size_MHz": 94.6, "highest_NQR_line_MHz": 15.1}, "W": {"Vzz_1e21_V_per_m2": 22.5, "asymmetry": 0.38}, "O1": {"Vzz_1e21_V_per_m2": 2.97, "asymmetry": 0.77, "isotope": "17O", "quadrupole_coupling_size_MHz": 1.84, "highest_NQR_line_MHz": 0.504}, "O2": {"Vzz_1e21_V_per_m2": 2.43, "asymmetry": 1.0, "isotope": "17O", "quadrupole_coupling_size_MHz": 1.5, "highest_NQR_line_MHz": 0.398}, "O3": {"Vzz_1e21_V_per_m2": -5.07, "asymmetry": 0.94, "isotope": "17O", "quadrupole_coupling_size_MHz": 3.14, "highest_NQR_line_MHz": 0.837}, "O4": {"Vzz_1e21_V_per_m2": -2.98, "asymmetry": 0.82, "isotope": "17O", "quadrupole_coupling_size_MHz": 1.85, "highest_NQR_line_MHz": 0.503}}}, "structure": {"cell": {"a": 10.026, "b": 11.815, "c": 5.061, "beta": 90.82}, "sites": [["Ag", "4e", 0, 0.1438, 0.25], ["In", "4e", 0, 0.667, 0.25], ["W", "8f", 0.2455, 0.4113, 0.2579], ["O", "8f", 0.1208, 0.3241, 0.1016], ["O", "8f", 0.1352, 0.1914, 0.6336], ["O", "8f", 0.14, 0.4428, 0.5694], ["O", "8f", 0.1594, 0.0412, 0.0385]], "relaxed_in": "r²SCAN", "starting_structure": "a guess, made by putting other elements into another crystal's structure, and relaxing or resizing it with learned potentials"}, "ground_state": {"method": "r²SCAN", "program": "dft", "energy_above_hull_meV_per_atom": 0, "magnetic_order": "none"}, "notes_on_the_results": {"notes": ["By Löwdin's projections, In's p orbital along the axis of Vzz holds 0.38 electrons, and the two across it 0.40 each on average. These counts move charge from anions to cations, so they compare only between sites with like neighbours, and to about 0.03 electron. In our tests an imbalance of under 0.2 electron followed the gradient poorly.", "Where the asymmetry is near 1, Vzz's sign and axis say little."]}, "run_times": {"this_property": ["r²SCAN single point with electric field gradients (24 atoms, 128 k-points): 13 s on 16 vCPUs (AMD EPYC).", "r²SCAN single point (24 atoms, 128 k-points): 19 s on 16 vCPUs (AMD EPYC).", "Together these used 8.5 vCPU-minutes."]}}